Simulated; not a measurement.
{"title": "The residual resistivity of Al3Sc (L12) with P on sites of Al, 5.8 for each 100 of all its sites, which is 8% of its Al sites", "composition, at.%": {"Sc": 25.0, "Al": 69.2, "P": 5.8}, "the perfect crystal": "Al3Sc (L12), Pm-3m (221)", "series": ["The residual resistivity of Al3Sc (L12) with P on sites of Al", "The residual resistivity of Al3Sc (L12) with defects, about 6 for each 100 of all the crystal's sites", "The residual resistivity of aluminides with P on sites of Al, about 6 for each 100 of all the crystal's sites"], "method": "The Kubo–Greenwood formula, summed by our own script on the levels and velocities of plane-wave PAW DFT in VASP 6.6.1, in r²SCAN, PBEsol and LDA, all on structures that PBEsol relaxed at 400 eV on 2×2×2 k-points. Each method has one self-consistent run on each cell, on 8 other inequivalent k-points, at 400 eV, with a Gaussian smearing of 0.1 eV and the PBE PAW datasets Al, P and Sc_sv. The runs have no spin, and no moments were tried. A periodic cell conducts perfectly by itself, so each one's conductivity, as a mean over directions, was summed with an added scattering rate η of 0.1 to 0.5 eV (a Lorentzian's half width), and fitted to 1/(ρ + aη) + cη. The result is the cells' mean ρ, and the extrapolation is our own. The atoms are at rest, so it leaves out phonons, as well as grain boundaries, surfaces, spin–orbit coupling and localisation beyond the cell.", "structures found by": "Three supercells of different shapes each had 52 Sc and 156 Al sites. In each, 12 random Al atoms were replaced by P. Each cell was shaken and relaxed on the learned potential PET-MAD, and PBEsol then relaxed its atoms and its cell. The disorder is frozen in, and wasn't annealed. We didn't calculate whether the crystal would hold so much, or would hold it in this form, so a real film may instead have other defects, clusters or a second phase.", "our tests": "We compared about 680 of our results with about 3 defects for each 100 sites, in PBEsol, with the dilute limit by another method and program, which they needn't match exactly. In hosts with ample carriers, about 530 defects with no spin gave a median of 0.99 times that limit, with four fifths between 0.78 and 1.22 times, and all between 0.3 and 2.5. Another 70 weak scatterers, whose limit is under 5 µΩ·cm, gave 0.8 to 2.3 times, and 34 that were run with spin 0.2 to 1.9. In semimetals and other hosts with few carriers, 46 gave 0.1 to 3.3 times. That leaves out the cases that we call unresolved and ten whose guests lay in another place, and no larger amount was compared. The functionals share these errors, so their spread is no bound on them.", "lab check": "This method narrowly passed its lab check on crystals. r²SCAN (or PBEsol, for three with moments) was off by a factor of 1.32 on average, where our limit for passing is 1.35, against the measured residual resistivities of 21 crystals with 2 to 26% of vacancies or solutes. It gave 0.6 to 1.3 times the measured value, but 3.5 times for one nitride whose perfect crystal is unstable. It put in the right order all ten pairs that differ only in amount, and whose measured values differ by over 20%. None had interstitials or exchanged atoms, and none was of NiAl, TiN, Ru, Mo, Rh or Ir.", "results": {"r²SCAN": {"the residual resistivity, in µΩ·cm": 40.6, "the same from each cell alone, µΩ·cm": [40.1, 41.1, 40.5], "the same from η of 0.2 to 0.6 eV, µΩ·cm": 44.2, "the same for the perfect crystal, which should give zero, µΩ·cm": 0.2, "states at the Fermi level, per eV and atom": 0.34, "the perfect crystal's states there": 0.29}, "PBEsol": {"the residual resistivity, in µΩ·cm": 40.1, "the same from each cell alone, µΩ·cm": [39.3, 40.3, 40.7], "the same from η of 0.2 to 0.6 eV, µΩ·cm": 43.5, "the same for the perfect crystal, which should give zero, µΩ·cm": 0.3, "states at the Fermi level, per eV and atom": 0.36, "the perfect crystal's states there": 0.31}, "LDA": {"the residual resistivity, in µΩ·cm": 40.3, "the same from each cell alone, µΩ·cm": [39.4, 40.3, 41.1], "the same from η of 0.2 to 0.6 eV, µΩ·cm": 43.7, "the same for the perfect crystal, which should give zero, µΩ·cm": 0.3, "states at the Fermi level, per eV and atom": 0.37, "the perfect crystal's states there": 0.31}}, "the methods' range, as % of their mean": 1, "the resistivity over the number of defects for each 100 of all the sites, µΩ·cm": {"r²SCAN": 7.0, "PBEsol": 7.0, "LDA": 7.0}, "each element's rough share of the states at the Fermi level within the atoms' spheres, in r²SCAN, %": {"Sc": 63, "Al": 32, "P": 6}, "the relaxed cells, in PBEsol": {"density, g/cm³": 3.14, "the perfect crystal's density, g/cm³": 3.09, "swelling over the perfect crystal with as many sites, % by volume (unsure by 0.5 points or more)": -1.2, "the largest principal strain of any cell against the perfect crystal, at equal volumes, % (unsure by up to 2 points)": 0.5, "rms move of the atoms from their sites, Å": 0.09, "shortest and typical distance from an atom of the first element to the nearest of the second, Å": {"P–P": [3.14, 3.48], "P–Sc": [2.63, 2.72], "P–Al": [2.58, 2.76], "Sc–Sc": [3.57, 3.9], "Sc–Al": [2.76, 2.83], "Al–Al": [2.78, 2.83]}}, "the first cell": {"vectors, Å": [[-0.005, 8.13, -12.17], [0.012, 12.193, 8.112], [16.251, 0.008, 0.012]], "atoms, Å": [["Al", 0.0, 10.16, -10.17], ["Al", 2.04, 8.11, -10.15], ["Al", 2.02, 1.97, 0.0], ["Al", 0.02, 6.17, -2.03], ["Al", 2.06, 6.16, -4.07], ["Al", 0.03, 6.1, 2.01], ["Al", 2.06, 4.06, 2.0], ["Al", 2.06, 6.16, 0.01], ["Al", 0.02, 10.18, -6.09], ["Al", 2.06, 8.16, -6.09], ["Al", 2.05, 10.17, -8.13], ["Al", 16.24, 10.2, -2.02], ["Al", 2.05, 8.19, -2.01], ["Al", 2.02, 10.21, -4.05], ["Al", 0.06, 10.16, 2.0], ["Al", 2.05, 8.12, 2.06], ["Al", 2.06, 10.17, 0.0], ["Al", 16.24, 10.16, 6.15], ["Al", 1.99, 16.23, -6.06], ["Al", 2.04, 10.12, 4.08], ["Al", 16.22, 14.19, -6.15], ["Al", 2.03, 12.21, -6.1], ["Al", 2.03, 14.23, -8.11], ["Al", 16.21, 14.22, -1.96], ["Al", 1.98, 12.2, -2.04], ["Al", 1.91, 14.21, -4.07], ["Al", 0.02, 14.23, 2.05], ["Al", 2.05, 12.2, 2.03], ["Al", 2.01, 14.2, 0.04], ["Al", 16.25, 1.98, -2.03], ["Al", 2.02, 12.14, 6.09], ["Al", 2.04, 14.17, 4.04], ["Al", 0.04, 18.28, -2.04], ["Al", 2.01, 18.25, -4.04], ["Al", 0.04, 6.1, -6.08], ["Al", 2.07, 4.08, -6.08], ["Al", 2.08, 6.15, -8.1], ["Al", 4.05, 10.16, -10.22], ["Al", 6.1, 8.12, -10.21], ["Al", 6.03, 1.98, -0.03], ["Al", 4.05, 6.23, -2.01], ["Al", 6.07, 6.13, -4.03], ["Al", 4.06, 6.03, 2.02], ["Al", 6.08, 4.04, 1.91], ["Al", 6.08, 6.08, -0.01], ["Al", 4.05, 10.2, -6.02], ["Al", 6.08, 8.13, -6.03], ["Al", 4.07, 10.19, -2.01], ["Al", 6.09, 8.17, -2.0], ["Al", 6.09, 10.2, -4.03], ["Al", 4.06, 10.23, 2.03], ["Al", 6.09, 10.25, 0.02], ["Al", 4.04, 10.08, 6.12], ["Al", 6.07, 16.23, -6.07], ["Al", 6.08, 10.2, 4.06], ["Al", 4.03, 14.23, -6.08], ["Al", 6.08, 12.22, -6.02], ["Al", 6.08, 14.15, -8.12], ["Al", 6.16, 12.23, -2.02], ["Al", 6.15, 14.24, -4.06], ["Al", 4.07, 14.25, 2.03], ["Al", 6.09, 12.22, 2.04], ["Al", 6.14, 14.26, 0.03], ["Al", 4.01, 1.93, -2.03], ["Al", 6.05, 12.13, 6.09], ["Al", 6.02, 14.2, 4.05], ["Al", 4.09, 18.34, -2.02], ["Al", 6.17, 16.27, -2.02], ["Al", 6.08, 18.25, -4.07], ["Al", 4.07, 6.1, -6.08], ["Al", 6.05, 4.09, -6.04], ["Al", 6.07, 6.1, -8.09], ["Al", 8.13, 10.16, -10.24], ["Al", 10.15, 8.12, -10.15], ["Al", 10.22, 2.03, -0.03], ["Al", 8.14, 6.17, -2.0], ["Al", 10.23, 4.08, -2.04], ["Al", 10.08, 6.09, -4.03], ["Al", 8.12, 6.0, 2.0], ["Al", 10.13, 4.07, 2.0], ["Al", 10.14, 6.1, 0.0], ["Al", 8.13, 10.17, -6.04], ["Al", 10.09, 8.14, -6.08], ["Al", 10.14, 10.16, -8.13], ["Al", 8.14, 10.17, -2.01], ["Al", 10.16, 8.14, -2.0], ["Al", 10.18, 10.17, -4.04], ["Al", 8.11, 10.23, 2.07], ["Al", 10.1, 8.12, 2.05], ["Al", 10.08, 10.16, 0.02], ["Al", 8.14, 10.13, 6.08], ["Al", 10.21, 16.25, -6.13], ["Al", 10.1, 10.15, 4.06], ["Al", 8.16, 14.22, -6.12], ["Al", 10.16, 12.19, -6.11], ["Al", 10.16, 6.1, 4.04], ["Al", 8.17, 14.25, -2.02], ["Al", 10.19, 12.21, -2.0], ["Al", 10.2, 14.24, -4.07], ["Al", 8.11, 14.26, 2.1], ["Al", 10.1, 12.22, 2.08], ["Al", 10.17, 14.25, 0.06], ["Al", 10.26, 12.17, 6.07], ["Al", 10.24, 14.23, 4.09], ["Al", 8.14, 18.31, -2.04], ["Al", 10.2, 16.26, -2.02], ["Al", 10.2, 18.26, -4.06], ["Al", 8.08, 6.09, -6.04], ["Al", 10.07, 4.06, -6.01], ["Al", 10.08, 6.12, -8.1], ["Al", 12.2, 10.15, -10.14], ["Al", 14.21, 8.12, -10.12], ["Al", 14.23, 2.04, -0.01], ["Al", 12.2, 6.13, -2.01], ["Al", 14.24, 4.06, -2.04], ["Al", 14.3, 6.11, -4.04], ["Al", 12.17, 6.13, 2.03], ["Al", 14.25, 4.08, 1.99], ["Al", 14.24, 6.11, -0.01], ["Al", 12.18, 10.16, -6.09], ["Al", 14.28, 8.15, -6.07], ["Al", 14.22, 10.16, -8.11], ["Al", 12.19, 10.17, -2.03], ["Al", 14.22, 8.16, -2.03], ["Al", 14.21, 10.17, -4.05], ["Al", 14.29, 8.11, 1.95], ["Al", 14.27, 10.17, 0.02], ["Al", 12.23, 10.15, 6.14], ["Al", 12.2, 14.22, -6.18], ["Al", 14.21, 12.18, -6.14], ["Al", 14.22, 6.08, 4.0], ["Al", 12.19, 14.24, -1.9], ["Al", 14.19, 12.21, -1.93], ["Al", 12.22, 14.22, 2.07], ["Al", 14.29, 12.2, 2.02], ["Al", 14.22, 14.25, 0.04], ["Al", 12.22, 2.03, -2.06], ["Al", 14.23, 12.21, 6.1], ["Al", 14.25, 14.23, 4.07], ["Al", 12.19, 18.27, -2.0], ["Al", 14.21, 16.26, -1.92], ["Al", 14.22, 18.3, -4.0], ["Al", 14.33, 16.25, 2.06], ["Al", 14.29, 6.1, -8.08], ["P", 2.05, 4.08, -2.03], ["P", 1.95, 16.41, -2.04], ["P", 5.96, 4.17, -2.02], ["P", 6.09, 10.14, -8.18], ["P", 6.09, 8.29, 2.04], ["P", 4.29, 14.16, -2.01], ["P", 8.39, 1.96, -2.04], ["P", 11.89, 10.15, 1.98], ["P", 14.17, 16.08, -6.15], ["P", 14.36, 10.3, 3.93], ["P", 14.17, 14.13, -3.65], ["P", 12.27, 6.12, -6.06], ["Sc", 16.25, 20.3, -4.05], ["Sc", 0.11, 4.08, -3.97], ["Sc", 0.09, 4.06, -0.1], ["Sc", 0.02, 8.13, -8.12], ["Sc", 0.02, 8.15, -4.06], ["Sc", 0.03, 8.14, -0.01], ["Sc", 16.09, 8.23, 4.12], ["Sc", 0.0, 12.18, -8.16], ["Sc", 16.15, 12.28, -4.05], ["Sc", 0.02, 12.2, 0.01], ["Sc", 16.25, 12.14, 4.08], ["Sc", 16.03, 16.14, -4.11], ["Sc", 0.09, 16.26, -0.04], ["Sc", 4.06, 20.28, -4.07], ["Sc", 4.02, 4.07, -3.9], ["Sc", 4.02, 4.05, -0.16], ["Sc", 4.15, 8.22, -8.11], ["Sc", 4.07, 8.17, -4.03], ["Sc", 4.15, 8.16, 0.1], ["Sc", 4.14, 8.1, 3.99], ["Sc", 4.15, 12.1, -8.13], ["Sc", 4.04, 12.29, -3.97], ["Sc", 4.07, 12.28, -0.07], ["Sc", 4.05, 12.17, 4.07], ["Sc", 3.97, 16.13, -3.84], ["Sc", 4.0, 16.18, -0.17], ["Sc", 8.15, 12.24, 8.01], ["Sc", 7.99, 3.98, -3.83], ["Sc", 8.03, 3.95, -0.21], ["Sc", 8.03, 8.22, -8.12], ["Sc", 8.11, 8.15, -4.03], ["Sc", 8.03, 8.14, 0.1], ["Sc", 8.03, 8.11, 3.97], ["Sc", 8.02, 12.09, -8.14], ["Sc", 8.15, 12.21, -4.05], ["Sc", 8.14, 12.22, 0.02], ["Sc", 8.12, 12.26, 4.15], ["Sc", 8.15, 16.25, -4.07], ["Sc", 8.13, 16.27, 0.03], ["Sc", 12.21, 20.31, -4.06], ["Sc", 12.21, 4.17, -4.13], ["Sc", 12.21, 4.08, -0.01], ["Sc", 12.18, 8.05, -8.02], ["Sc", 12.19, 8.06, -4.13], ["Sc", 12.19, 8.22, 0.07], ["Sc", 12.4, 8.36, 3.99], ["Sc", 12.19, 12.18, -8.14], ["Sc", 12.25, 12.26, -4.06], ["Sc", 12.18, 12.12, 0.12], ["Sc", 12.28, 12.02, 3.98], ["Sc", 12.38, 16.14, -4.12], ["Sc", 12.19, 16.36, 0.14]]}, "run_times": ["relaxations with the learned potential PET-MAD, and not DFT, 4 runs (208 atoms): 47 to 116 s each on 4 vCPUs (AMD EPYC).", "PBEsol relaxation, in VASP, 5 runs (208 atoms): 578 to 5,673 s each on 32 vCPUs (AMD EPYC).", "r²SCAN single point with optical matrix elements, in VASP, 6 runs (208 atoms): 1,518 to 3,055 s each on 32 vCPUs (AMD EPYC).", "PBEsol single point with optical matrix elements, in VASP, 6 runs (208 atoms): 1,026 to 2,054 s each on 32 vCPUs (AMD EPYC, Intel Xeon).", "LDA single point with optical matrix elements, in VASP, 6 runs (208 atoms): 1,229 to 2,372 s each on 32 vCPUs (AMD EPYC, Intel Xeon)."]}